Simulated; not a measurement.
{"formula": "Fr2Pb2O3", "space_group": "I2_13", "property": "refractive index and optical absorption", "method": {"name": "r²SCAN with spin–orbit coupling, by independent particles, with the shift that would give HSE06's gap without the coupling, and without excitons, local fields or phonons", "program": "dft", "known_error": "In our tests it missed 15 measured gaps of compounds of Tl, Pb or Bi by 0.4 eV on average, mostly too low, and eight refractive indices were 4% too high."}, "notes": ["Each transition is smeared by 0.1 eV, which limits how well an onset is placed.", "The remaining notes are on the crystal's structure and ground state.", "Nearly all the compounds of Fr from which the hull is built are copies of like elements' compounds, so a missing competing phase is likelier than usual.", "The gap in r²SCAN+rVV10 is typically 20 to 30% too narrow, by our tests.", "With spin–orbit coupling a gap in r²SCAN+rVV10 is usually too narrow, so it needn't be nearer the real one than the gap without."], "caution": "Some of these results are doubtful; see the notes after them.", "values": {"refractive_index_at_long_wavelengths": 2.15, "electronic_permittivity": 4.64, "refractive_index_at_589_nm": 2.35, "abbe_number": null, "onset_of_direct_absorption_at_1_per_μm_eV": 2.02, "onset_above_band_gap_eV": 0.12, "onset_of_direct_absorption_at_10_per_μm_eV": 3.16, "direct_absorption_at_589_nm_per_μm": 1.4, "efficiency_of_an_ideal_solar_cell_0.5_μm_thick_by_direct_absorption_percent": 20.4}, "structure": {"cell": {"a": 9.141}, "sites": [["Fr", "8a", 0.0027, 0.0027, 0.0027], ["Pb", "8a", 0.2369, 0.2369, 0.2369], ["O", "12b", 0.2515, 0, 0.25]], "relaxed_in": "r²SCAN+rVV10", "starting_structure": "a guess, made by putting other elements into another crystal's structure, with its cell estimated from like compounds, by learned potentials and a fit to DFT's volumes"}, "ground_state": {"method": "r²SCAN+rVV10", "program": "dft", "energy_above_hull_meV_per_atom": 0, "magnetic_order": "none"}, "notes_on_the_results": {"notes": ["Every transition is moved up by 0.42 eV, which without the coupling would make the least direct gap 2.50 eV, as in HSE06. The coupling narrows r²SCAN's least direct gap by 0.60 eV, to 1.48 eV, which the shift makes 1.89 eV. It narrows r²SCAN's band gap by 0.60 eV, and the same change turns the 2.50 eV in HSE06 into 1.89 eV.", "Up to 9 eV, the mean ε₂, smoothed by 0.1 eV, has a peak of 4.7 at 4.3 eV.", "Light of 589 nm lies above the direct gap, so the index there is the real part of a complex one, which we haven't tested and which can change fast with the wavelength. The index rises by 0.1028 from 656 to 486 nm, for an Abbe number of 13.1, which doesn't count, since the crystal absorbs at or near those wavelengths.", "Sunlight (AM1.5G) offers 17.1 mA/cm² above the band gap of 1.89 eV, of which a film 500 nm thick on a mirror, with no reflection at its front, absorbs 14.0. With only the radiative loss of a perfect absorber with that gap, a film's efficiency would be 20.4%.", "Without the coupling, by the same functional and shift, absorption would reach 1 per μm at 2.51 eV, which is 0.01 eV above its band gap of 2.50 eV; the index at 589 nm would be 2.28; a film's efficiency would be 11.9%."]}, "run_times": {"this_property": ["r²SCAN single point, 2 runs (14 atoms): 17 s (3×3×3 k-mesh) and 35 s (5×5×5 k-mesh) on 4 vCPUs (Intel Xeon).", "r²SCAN single point with band energies, 2 runs (14 atoms, 3×3×3 k-mesh): 22 s (bands at 2 k-points) and 58 s (bands at 22 k-points) on 4 vCPUs (Intel Xeon).", "HSE06 single point with band energies (14 atoms, 3×3×3 k-mesh, bands at 2 k-points): 40 s on 32 vCPUs (Intel Xeon).", "r²SCAN+SOC single point with band energies (14 atoms, 3×3×3 k-mesh, with a search for the band edges over many further k-points): 2.6 min on 16 vCPUs (Intel Xeon).", "r²SCAN+SOC single point with independent-particle optics (14 atoms, 4×4×4 k-mesh, 16×16×16 k-mesh for the optics, 138 empty bands): 47 min on 32 vCPUs (Intel Xeon).", "r²SCAN single point with independent-particle optics (14 atoms, 4×4×4 k-mesh, 16×16×16 k-mesh for the optics, 69 empty bands): 6.8 min on 16 vCPUs (Intel Xeon).", "r²SCAN single point with independent-particle optics (14 atoms, 4×4×4 k-mesh, 69 empty bands, k·p interpolation between the k-points): 3.4 min on 4 vCPUs (Intel Xeon).", "Together these used 28 vCPU-hours."]}}